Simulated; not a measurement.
{"formula": "Ge2SiAs3", "space_group": "C2/m", "property": "dielectric response", "method": {"name": "r²SCAN perturbation theory for the field, and r²SCAN+rVV10 finite displacements for the vibrations, at 0 K", "program": "dft", "known_error": "In our tests against measurements, in r²SCAN, electronic permittivities of main-group and closed-shell compounds were typically 4% too high (65 crystals), and static ones under 20 were 4% off (85, mostly measured at room temperature)."}, "notes": ["In our tests on crystals that have gaps under 1.5 eV and no Pb or Bi, the electronic permittivity was up to 40% off.", "The indices and the reflectance, at normal incidence, hold well below the gap and above the vibrations, and the polarisability is by Clausius and Mossotti's relation. A single permittivity is a mean over directions, and the single index and the reflectance follow from the mean electronic permittivity. The principal indices are listed lowest first, and the birefringence is their spread.", "Tensors have x along a and y in the plane of a and b, and a Born tensor is that of the atom at its site's listed position, with a row for each direction of the field. An element's sites are numbered in the structure's order.", "The listed frequencies are harmonic, at Γ and transverse, with each degenerate set given once. Stability away from Γ wasn't calculated."], "caution": "Some of these results are doubtful; see the notes after them.", "values": {"static_permittivity": 12.2, "electronic_permittivity": 11.4, "ionic_permittivity": 0.78, "refractive_index": 3.37, "principal_refractive_indices": [3.133, 3.447, 3.523], "birefringence": 0.39, "reflectance_below_the_gap": 0.294, "electronic_polarisability_Å3_per_formula_unit": 26.0, "static_permittivity_tensor": [[10.8, 0, 1.4], [0, 13.4, 0], [1.4, 0, 12.3]], "electronic_permittivity_tensor": [[10.4, 0, 0.9], [0, 12.4, 0], [0.9, 0, 11.3]], "born_charges_e": [{"site": "Ge1", "mean": 1.08, "tensor": [[0.65, 0, 0.62], [0, 1.27, 0], [0.74, 0, 1.33]]}, {"site": "Ge2", "mean": 0.97, "tensor": [[0.59, 0, 0.68], [0, 1.56, 0], [0.44, 0, 0.76]]}, {"site": "Si", "mean": 1.0, "tensor": [[0.15, 0, 0.26], [0, 1.58, 0], [0.27, 0, 1.28]]}, {"site": "As1", "mean": -1.15, "tensor": [[-0.41, 0, -0.25], [0, -1.78, 0], [-0.15, 0, -1.26]]}, {"site": "As2", "mean": -0.8, "tensor": [[-0.22, 0, -0.78], [0, -1.33, 0], [-0.6, 0, -0.86]]}, {"site": "As3", "mean": -1.1, "tensor": [[-0.75, 0, -0.53], [0, -1.3, 0], [-0.7, 0, -1.25]]}], "infrared_active_frequencies_cm-1": [61, 80, 108, 132, 148, 175, 204, 241, 249, 257, 273, 280, 351, 401, 427], "permittivity_that_each_adds": [0.03, 0.0, 0.02, 0.12, 0.02, 0.02, 0.12, 0.07, 0.04, 0.11, 0.03, 0.02, 0.14, 0.02, 0.03], "other_optical_frequencies_cm-1": [59, 65, 84, 84, 96, 97, 119, 158, 178, 235, 251, 259, 264, 280, 293, 350, 405, 422], "highest_polar_longitudinal_frequency_cm-1": 429}, "structure": {"cell": {"a": 16.115, "b": 3.741, "c": 9.607, "beta": 104.11}, "sites": [["Ge", "4i", 0.0685, 0, 0.0895], ["Ge", "4i", 0.2598, 0, 0.7049], ["Si", "4i", 0.371, 0, 0.5799], ["As", "4i", 0.0385, 0, 0.3313], ["As", "4i", 0.3406, 0, 0.3256], ["As", "4i", 0.3428, 0, 0.9547]], "relaxed_in": "r²SCAN+rVV10", "starting_structure": "a calculated one, made by putting other elements into a structure from the Materials Project or the Crystallography Open Database and relaxing it with the learned potential PET-OMat"}, "ground_state": {"method": "r²SCAN+rVV10", "program": "dft", "energy_above_hull_meV_per_atom": 4, "magnetic_order": "none"}, "notes_on_the_results": {"notes": ["Light that passes straight through the layers has indices of 3.447 and 3.523, which differ by 0.076. The least direct gap is only 1.12 eV in r²SCAN+rVV10, whose gaps are usually too narrow, so the electronic permittivity and the figures that grow with it may be too large. In our tests r²SCAN's ε∞ was 7% above measurement in GaAs, but 29% in Cu₂O, whose band edge has d states.", "For a field straight across the layers the static permittivity is 9.99. Of the 0.78 that the ions add to the mean permittivity, 0.14 comes from the vibration at 351 cm⁻¹ (kinetic energy 76% Si and 24% As), 0.12 from that at 204 cm⁻¹ (76% As and 24% Ge) and 0.12 from that at 132 cm⁻¹ (65% Ge and 35% As). The polar vibrations' mean frequency, weighted by what each adds and taken over inverse squares, is 203 cm⁻¹. That leaves out those under 108 cm⁻¹, which together add only 0.03.", "The lowest optical vibration's kinetic energy is 59% As and 34% Ge, and the highest one's 84% Si.", "The structure's symmetry forbids piezoelectricity.", "The remaining notes are on the crystal's structure and ground state.", "At its size, the gap in r²SCAN+rVV10 is typically 20 to 40% too narrow, by our tests, and can be under half the real one."]}, "run_times": {"this_property": ["r²SCAN+rVV10 finite-difference Γ-point phonons with their ground state (12 atoms, 96 k-points): 99 s on 16 vCPUs (AMD EPYC).", "r²SCAN DFPT permittivity and Born charges with their ground state (12 atoms, 96 k-points, 432-point k-mesh for the density and further k-points of its own for the field's response): 2.2 min on 16 vCPUs (AMD EPYC).", "Together these used 62 vCPU-minutes."]}}